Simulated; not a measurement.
{"formula": "K3PuSb2Se6", "space_group": "C2/m", "property": "Bader charges", "method": {"name": "r²SCAN+rVV10, with Bader's analysis of the density", "program": "our DFT code", "known_error": "In our tests on over 100 crystals, our DFT code's and VASP's mean charges of an element differed by 0.01 e in the median, and by about 0.3 e at most, in perchlorates, where our DFT code's match a calculation with all the electrons."}, "notes": ["A Bader charge is not an oxidation state: in a salt it's usually smaller, and in an alloy it also counts how the atoms share the space.", "Our own script averages the atoms' charges, and gives any maximum of the density on a bond between two like atoms of a non-metal or metalloid to those atoms.", "The values leave out spin–orbit coupling.", "The remaining notes are on the crystal's structure and ground state.", "A partly filled 5f shell has several states in r²SCAN, and a calculation can end in one that is up to 0.1 eV per atom above the lowest, with another gap and another ranking of the magnetic orders.", "r²SCAN puts the filled 5f levels of plutonium too high and the empty ones too low, so the real gap may be much wider than r²SCAN's.", "With spin–orbit coupling a gap in r²SCAN+rVV10 is usually too narrow, so it needn't be nearer the real one than the gap without.", "r²SCAN+rVV10 can choose the wrong magnetic order, or give one to a crystal that really has none."], "caution": "The crystal's structure or ground state is in some doubt; see the notes after the results.", "values": {"mean_charges_e": {"K": 0.79, "Pu": 1.73, "Sb": 1.08, "Se": -1.04}, "mean_basin_volumes_Å3": {"K": 21.5, "Pu": 22.0, "Sb": 22.5, "Se": 36.7}}, "structure": {"cell": {"a": 7.335, "b": 12.691, "c": 7.941, "beta": 108.02}, "sites": [["K", "2a", 0, 0, 0], ["K", "4g", 0, 0.3326, 0], ["Pu", "2d", 0, 0.5, 0.5], ["Sb", "4h", 0, 0.1668, 0.5], ["Se", "4i", 0.2325, 0, 0.7113], ["Se", "8j", 0.2384, 0.3316, 0.709]], "relaxed_in": "r²SCAN+rVV10", "starting_structure": "a calculated one from the Alexandria database"}, "ground_state": {"method": "r²SCAN+rVV10", "program": "our DFT code", "energy_above_hull_meV_per_atom": 15, "magnetic_order": "antiferromagnetic", "kind_of_order_is_decided_in_this_method": false}, "notes_on_the_results": {"notes": ["The remaining notes are on the crystal's structure and ground state.", "The ground state's moments on plutonium are the spins alone, without the orbital moments that spin–orbit coupling brings. The real moments on plutonium, and their order, may be quite different, or they may vanish.", "The magnetic order is undecided, since the lowest states are too close to rank with confidence.", "The ground state's band edges weren't searched for again with spin–orbit coupling, so its gap with that may be too wide."]}, "run_times": {"this_property": ["Our DFT code, r²SCAN+rVV10 single point with Bader charges, with its SCF unconverged (24 atoms, 72 k-points, spin-polarised): 14 min on 16 vCPUs (Intel Xeon).", "Our DFT code, r²SCAN+rVV10 single point with Bader charges (24 atoms, 72 k-points, spin-polarised): 16 min on 32 vCPUs (Intel Xeon).", "Together these used 12 vCPU-hours."]}}